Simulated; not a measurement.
{"formula": "PbEu2SnTe4", "space_group": "P4/mmm", "property": "refractive index and optical absorption", "method": {"name": "r²SCAN+rVV10 by independent particles, moved to HSE06's gap, without excitons, local fields, phonons or spin–orbit coupling", "program": "dft", "known_error": "In our test on PbTe, whose gap spin–orbit coupling nearly closes, this method falsely made it a solar cell of 28% efficiency."}, "notes": ["Spin–orbit coupling, which is left out, may change the gap and this spectrum.", "The onsets share the error of HSE06's gap. In our tests on three rock-salt chalcogenides of divalent europium, HSE06's gap was 1 to 1.5 eV narrower than the measured one, and we have no test on its other compounds.", "The remaining notes are on the crystal's structure and ground state.", "r²SCAN can make the volume of a compound of divalent Eu 5% too small.", "r²SCAN puts europium's filled 4f states too high, so the real gap may be much wider than r²SCAN's.", "With spin–orbit coupling a gap in r²SCAN+rVV10 is usually too narrow, so it needn't be nearer the real one than the gap without.", "r²SCAN+rVV10 can choose the wrong magnetic order, or give one to a crystal that really has none."], "caution": "Some of these results are doubtful; see the notes after them.", "values": {"refractive_index_at_long_wavelengths": 3.92, "electronic_permittivity": 15.4, "refractive_index_at_589_nm": 4.37, "refractive_index_at_589_nm_by_polarisation": {"across c": 4.62, "along c": 3.83}, "birefringence_at_long_wavelengths": 0.167, "birefringence_at_589_nm": 0.788, "abbe_number": null, "onset_of_direct_absorption_at_1_per_μm_eV": 1.09, "onset_above_band_gap_eV": 0.2, "onset_of_direct_absorption_at_10_per_μm_eV": 1.24, "direct_absorption_at_589_nm_per_μm": 21, "efficiency_of_an_ideal_solar_cell_0.5_μm_thick_by_direct_absorption_percent": 25.0}, "structure": {"cell": {"a": 4.58, "c": 12.985}, "sites": [["Pb", "1a", 0, 0, 0], ["Eu", "2h", 0.5, 0.5, 0.2504], ["Sn", "1b", 0, 0, 0.5], ["Te", "1c", 0.5, 0.5, 0], ["Te", "1d", 0.5, 0.5, 0.5], ["Te", "2g", 0, 0, 0.253]], "relaxed_in": "r²SCAN+rVV10", "starting_structure": "a calculated one, made by putting other elements into a structure from the Materials Project or the Crystallography Open Database and relaxing it with the learned potential PET-OMat"}, "ground_state": {"method": "r²SCAN+rVV10", "program": "dft", "energy_above_hull_meV_per_atom": 12, "magnetic_order": "antiferromagnetic"}, "notes_on_the_results": {"notes": ["Spin–orbit coupling takes much of r²SCAN+rVV10's gap, so this spectrum, which lacks it, may be far from the real one.", "Every transition is moved up by 0.71 eV, which makes the least direct gap 0.89 eV, as in HSE06. That is also its band gap.", "The transition across r²SCAN+rVV10's least direct gap is forbidden or nearly so: its Kane energy 2|p|²/m is under 0.01 eV. The first transition at that point whose mean Kane energy is 1 eV or more lies 0.73 eV higher.", "The polarisations' onsets lie close together: their spread, from where one reaches 1 per μm to where all do, is 0.03 eV.", "Up to 8 eV, the mean ε₂, smoothed by 0.1 eV, has peaks of 13 at 1.4 eV, 23 at 3.1 eV and 7.6 at 5.5 eV.", "Light of 589 nm lies above the direct gap, so the index there is the real part of a complex one, which we haven't tested and which can change fast with the wavelength. The mean index rises by 0.3604 from 656 to 486 nm, for an Abbe number of 9.4, which doesn't count, since the crystal absorbs at or near those wavelengths.", "Sunlight (AM1.5G) offers 52.1 mA/cm² above the band gap of 0.89 eV, of which a film 500 nm thick on a mirror, with no reflection at its front, absorbs 45.2. With only the radiative loss of a perfect absorber with that gap, a film's efficiency would be 25.0%. That is as uncertain as the absorption near the edge.", "The shift exceeds the gap that it corrects, so the strength of the absorption near the edge is uncertain. Where that absorption is strong, the index is uncertain too, even at long wavelengths. In a magnet one shift for all transitions is crude, and those within an ion's own shell, which colour many such crystals, are missing. With Pb, spin–orbit coupling could lower the edge by anything from almost nothing to about 1.2 eV, and no value from this spectrum is corrected for that. If p, d or f levels of Pb and Te form a band edge, spin–orbit coupling mixes them, which can brighten a weak or forbidden transition, though not one that parity forbids. r²SCAN+rVV10 misplaces the f levels of Eu, so the transitions from or to them are unreliable.", "The order of its spins splits polarisations that the given structure makes alike, so the spread of the onsets is unsure, and the birefringence may owe something to that order."]}, "run_times": {"this_property": ["HSE06 single point with band energies, 2 runs (16 atoms, 20 k-points, spin-polarised): 24 s (bands at 9 k-points) and 36 s (bands at 5 k-points) on 32 vCPUs (AMD EPYC).", "PBEsol+U single point (16 atoms, 6 k-points, spin-polarised): 10 s on 4 vCPUs (Intel Xeon).", "HSE06 single point (16 atoms, 20 k-points, spin-polarised): 24 s on 32 vCPUs (AMD EPYC).", "r²SCAN+rVV10 single point with independent-particle optics (16 atoms, 192 k-points, 96-point k-mesh for the optics, 268 bands, k·p interpolation between the k-points, spin-polarised): 4.3 min on 16 vCPUs (Intel Xeon).", "r²SCAN+rVV10 single point with independent-particle optics (16 atoms, 192 k-points, 1 k-point for the optics, 70 empty bands, spin-polarised): 3.3 min on 16 vCPUs (Intel Xeon).", "Together these used 2.8 vCPU-hours."]}}